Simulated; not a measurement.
{"formula": "MgPtIn", "space_group": "P-62m", "property": "plasma frequency and Fermi velocity", "method": {"name": "r²SCAN", "program": "The DFT code and BoltzTraP2 26.3.1", "known_error": "In our tests on 28 metals, its plasma frequencies missed the measured ones by 13% in the median and were mostly too high, most of all in the magnets Fe and FeSn, at 1.7 and 2.6 times the measured."}, "notes": ["BoltzTraP2 interpolated the bands from 273 irreducible k-points. The sums over the Fermi surface are at 300 K, without spin–orbit coupling. The plasma frequency is Drude's, unscreened. All electrons are taken to have one mean free path λ, which isn't calculated. Correlations that make electrons heavier are left out."], "caution": "The crystal's structure or ground state is in some doubt; see the notes after the results.", "structure": {"cell": {"a": 7.254, "c": 3.699}, "sites": [["Mg", "3f", 0.2631, 0, 0], ["Pt", "1b", 0, 0, 0.5], ["Pt", "2c", "1/3", "2/3", 0], ["In", "3g", 0.6101, 0, 0.5]], "relaxed_in": "r²SCAN", "starting_structure": "a calculated one from the Alexandria database"}, "values": {"plasma_frequency_eV": 5.29, "rms_fermi_velocity_1e5_m_per_s": 7.86, "resistivity_times_mean_free_path_1e-16_ohm_m2": 14.6, "lowest_plasma_frequency_eV": 5.14, "highest_plasma_frequency_eV": 5.36, "resistivity_times_mean_free_path_along_best_axis_1e-16_ohm_m2": 14.5, "resistivity_times_mean_free_path_along_worst_axis_1e-16_ohm_m2": 14.7}, "ground_state": {"method": "r²SCAN", "program": "dft", "energy_above_hull_meV_per_atom": 51, "magnetic_order": "none"}, "notes_on_the_results": {"notes": ["The plasma frequency is 5.36 eV in the ab plane and 5.14 along c, with a root mean square of 5.29. On their own k-mesh, these sums have 0.32 states per eV and atom at the Fermi level.", "The resistivity times λ is 14.5 × 10⁻¹⁶ Ω m² in the ab plane and 14.7 along c, with a harmonic mean of 14.6.", "The remaining notes are on the crystal's structure and ground state.", "Another structure of this formula, one from Alexandria in space group F-43m, lies 38 meV per atom below the crystal."]}, "run_times": {"this_property": ["r²SCAN single point with band energies (9 atoms, 396 k-points, bands at 56 k-points): 31 s on 4 vCPUs (Intel Xeon).", "r²SCAN single point with band energies, 4 runs (9 atoms, 396 k-points): from 12 s (bands at 320 k-points) to 18 s (bands at 273 k-points) on 16 vCPUs, summing to 57 s.", "BoltzTraP2, band interpolation and Boltzmann transport, 3 runs (9 atoms, 5 bands): from 10 s (56 irreducible k-points) to 13 s (273 irreducible k-points) on 4 vCPUs (AMD EPYC), summing to 33 s.", "Together these used 19 vCPU-minutes."]}}